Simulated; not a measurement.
{"formula": "Ca4RuAg", "space_group": "C2/c", "property": "plasma frequency and Fermi velocity", "method": {"name": "r²SCAN", "program": "The DFT code and BoltzTraP2 26.3.1", "known_error": "In our tests on 28 metals, its plasma frequencies missed the measured ones by 13% in the median and were mostly too high, most of all in the magnets Fe and FeSn, at 1.7 and 2.6 times the measured."}, "notes": ["BoltzTraP2 interpolated the bands from 3581 irreducible k-points. The sums over the Fermi surface are at 300 K, without spin–orbit coupling. The plasma frequency is Drude's, unscreened. All electrons are taken to have one mean free path λ, which isn't calculated. Correlations that make electrons heavier are left out."], "structure": {"cell": {"a": 9.338, "b": 13.636, "c": 6.527, "beta": 122.45}, "sites": [["Ca", "8f", 0.1155, 0.1682, 0.0874], ["Ca", "8f", 0.2146, 0.4393, 0.2874], ["Ru", "4e", 0, 0.0017, 0.25], ["Ag", "4e", 0, 0.6373, 0.25]], "relaxed_in": "r²SCAN", "starting_structure": "a calculated one from the Alexandria database"}, "values": {"plasma_frequency_eV": 2.56, "rms_fermi_velocity_1e5_m_per_s": 3.66, "resistivity_times_mean_free_path_1e-16_ohm_m2": 28.8, "lowest_plasma_frequency_eV": 2.11, "highest_plasma_frequency_eV": 3.1, "resistivity_times_mean_free_path_along_best_axis_1e-16_ohm_m2": 20.3, "resistivity_times_mean_free_path_along_worst_axis_1e-16_ohm_m2": 39.6}, "ground_state": {"method": "r²SCAN", "program": "dft", "energy_above_hull_meV_per_atom": 73, "magnetic_order": "none"}, "notes_on_the_results": {"notes": ["The plasma frequency is 3.10 eV at 2° from c, 2.37 along b and 2.11 at 2° from the normal to the bc plane, with a root mean square of 2.56. On their own k-mesh, these sums have 0.55 states per eV and atom at the Fermi level.", "The resistivity times λ is 20.3 × 10⁻¹⁶ Ω m² at 4° from c, 33.7 along b and 39.6 at 4° from the normal to the bc plane, with a harmonic mean of 28.8."]}, "run_times": {"this_property": ["r²SCAN single point with band energies, 11 runs (12 atoms, 120 k-points): from 10 s (bands at 72 k-points) to 62 s (bands at 1,194 k-points) on 16 vCPUs, summing to 5.4 min.", "BoltzTraP2, band interpolation and Boltzmann transport, 4 runs (12 atoms, 9 bands): from 3 s (72 irreducible k-points) to 7 s (1,268 irreducible k-points) on 4 vCPUs (Intel Xeon), summing to 16 s.", "BoltzTraP2, band interpolation and Boltzmann transport (12 atoms, 9 bands, 3,581 irreducible k-points): 54 s on 32 vCPUs (AMD EPYC).", "Together these used 1.9 vCPU-hours."]}}